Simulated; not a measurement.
{"formula": "ZnCrN2", "space_group": "I-42d", "property": "magnetic moments under pressure", "method": {"name": "r²SCAN, from cells of slightly less and more volume with the shape and atoms relaxed, at 0 K", "program": "dft", "known_error": "In our tests of r²SCAN on three strongly magnetic metals, the net moment's fall with pressure was within 12% of the measured one in two of them, but three times too small in YFe₂, and in 29 crystals whose d ln m/d ln V was 1 or more, another meta-GGA found no magnetic order in half, and typically differed by a factor of two in the rest."}, "notes": ["The remaining notes are on the crystal's structure and ground state.", "r²SCAN can give a metal moments that are too large, or that the real one lacks, and can choose the wrong order."], "caution": "The crystal's structure or ground state is in some doubt; see the notes after the results.", "structure": {"cell": {"a": 4.48, "c": 8.92}, "sites": [["Zn", "4a", 0, 0, 0], ["Cr", "4b", 0, 0, 0.5], ["N", "8d", 0.2828, 0.25, 0.125]], "relaxed_in": "r²SCAN", "starting_structure": "a calculated one from the Alexandria database"}, "values": {"log_moment_slope_with_log_volume": 0.46, "hydrostatic_bulk_modulus_GPa": 185}, "ground_state": {"method": "r²SCAN", "program": "dft", "energy_above_hull_meV_per_atom": 56, "magnetic_order": "ferromagnetic"}, "notes_on_the_results": {"notes": ["With 2% less and more volume (steps of 0.02 in ln V), and the shape and atoms relaxed, in the same magnetic order, the pressure changes by +3.86 and −3.53 GPa, which is a bulk modulus of 185 GPa. Each 1% of volume changes a by 0.36% and c by 0.27%.", "The integral of the spin density's size, which is 0.60 μB per atom, changes by −0.91% when squeezed and by +0.94% when stretched, so d ln m/d ln V is 0.46. The net moment doesn't change.", "The remaining notes are on the crystal's structure and ground state.", "The ground state's bands, in r²SCAN, touch or overlap only slightly, and that functional can close a real gap."]}, "run_times": {"this_property": ["r²SCAN relaxation in a fixed cell, 5 runs (8 atoms, 972 k-points, spin-polarised): from 9 s (2 steps) to 26 s (3 steps) on 16 vCPUs, summing to 79 s."]}}